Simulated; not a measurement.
{"formula": "La5Ni2", "space_group": "C2/c", "property": "orbital make-up of the electronic states", "method": {"name": "r²SCAN, with Löwdin's projections of the states", "program": "our DFT code", "known_error": "In our tests on 61 crystals, our DFT code and VASP agreed within 0.05 eV on a centre and 1 point on a share nine times in ten, but another choice of orbitals often changes a share by 10 to 60% of itself, and typically moves a centre by 0.1 eV, or by 0.3 for an early metal's d and 0.7 for a metal's p."}, "notes": ["Our DFT code projects the states on free atoms' orbitals, made orthogonal by Löwdin's method, and our own script averages over energy, so counts and shares are approximate.", "A shell's centre is the mean energy of the middle 80% of its filled states, over all its element's atoms, and its marks are the means around their 10% and 90% points. Its count includes its share of the bonds, so a formally empty shell has one too.", "Energies are from the Fermi level, and states are counted down to −12 eV, or −17 for La 5d. A shell may have gaps between its marks, so its centre is a mean and needn't be a level. Weight in a distant band can pull a mark far out, and the centre too.", "Densities of states are of both spins, and are converged to about 5%, except beside narrow peaks and in dips. Those at the Fermi level are averaged over about 0.1 eV, so beside a steep edge they take in its tail.", "The rest of the states lies in shells that aren't named, such as most elements' outer s, or in no orbital, as between the atoms. Most metals' empty p shells aren't projected on, so their neighbours' counts and shares take in part of that weight.", "The d shell of La is wide enough to take in part of the neighbours' states, so its weight in the filled states and at the Fermi level can be too high.", "The f shell of La is empty in the free atom, so its count is mixed in from other states, and its weight in the filled states and at the Fermi level depends much on the projection."], "structure": {"cell": {"a": 17.335, "b": 6.719, "c": 7.053, "beta": 95.91}, "sites": [["La", "4e", 0, 0.0673, 0.25], ["La", "8f", 0.0938, 0.3934, 0.9201], ["La", "8f", 0.2132, 0.068, 0.3303], ["Ni", "8f", 0.1067, 0.1988, 0.5775]], "relaxed_in": "r²SCAN", "starting_structure": "a calculated one from the Alexandria database"}, "values": {"filled_shells": {"La 5d": {"electrons_per_atom": 2.3, "centre_eV": -1.38, "lower_mark_eV": -2.9, "upper_mark_eV": -0.2}, "La 4f": {"electrons_per_atom": 0.1, "centre_eV": -1.26, "lower_mark_eV": -2.5, "upper_mark_eV": -0.1}, "Ni 3d": {"electrons_per_atom": 8.8, "centre_eV": -2.1, "lower_mark_eV": -2.4, "upper_mark_eV": -1.6}}, "states_at_the_fermi_level_per_eV_per_atom": 1.05, "mean_states_per_eV_per_atom_in_ranges_from_the_fermi_level": {"−1.5 to 0 eV": 0.98, "−0.3 to 0 eV": 1.03, "0 to 0.3 eV": 1.17, "0 to 1.5 eV": 1.39}, "shares_at_the_fermi_level_percent": {"La 5d": 71, "La 4f": 8, "Ni 3d": 8, "the rest": 13}, "states_at_the_fermi_level_per_eV_per_atom_of_its_element": {"La 5d": 1.04, "La 4f": 0.11, "Ni 3d": 0.29}}, "ground_state": {"method": "r²SCAN", "program": "our DFT code", "energy_above_hull_meV_per_atom": 2, "magnetic_order": "none"}, "notes_on_the_results": {"notes": ["Within 1.5 eV of the Fermi level the density of states, per eV and atom and averaged over about 0.1 eV, is highest (1.77) at the upper end of that range. Within 1.5 eV of the Fermi level it is lowest (0.59) at the lower end of that range."]}, "run_times": {"this_property": ["Our DFT code, r²SCAN single point with density of states (14 atoms, 180 k-points, 1,210-point k-mesh for the density of states): 1.9 min on 16 vCPUs (AMD EPYC)."]}}